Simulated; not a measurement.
{"formula": "C18H8N2", "space_group": "P2_1/c", "property": "band gap under pressure", "method": {"name": "r²SCAN+rVV10, from cells of slightly less and more volume with the shape and atoms relaxed, at 0 K", "program": "dft", "known_error": "In our tests of r²SCAN on nine mostly stiff crystals without moments, the gap's dE/d ln V was on average 1.0 eV from the measured one and its dE/dP 7 meV per GPa, though a soft crystal's error per GPa can be many times that."}, "notes": ["Its molecules, chains or layers are only weakly bound to one another, so the modulus, and any slope per GPa, is rough.", "The remaining notes are on the crystal's structure and ground state.", "In a crystal of molecules, the gap in r²SCAN+rVV10 was typically 35 to 45% narrower than by G₀W₀ in our tests."], "caution": "Some of these results are doubtful; see the notes after them.", "values": {"gap_slope_with_pressure_meV_per_GPa": null, "gap_slope_with_log_volume_eV": null, "least_direct_gap_slope_with_log_volume_eV": 0.74, "hydrostatic_bulk_modulus_GPa": 10.3}, "structure": {"cell": {"a": 3.708, "b": 17.658, "c": 9.701, "beta": 101.58}, "sites": [["C", "4e", 0.0044, 0.0985, 0.1278], ["C", "4e", 0.0685, 0.7496, 0.3308], ["C", "4e", 0.0905, 0.0165, 0.5582], ["C", "4e", 0.1742, 0.1352, 0.2497], ["C", "4e", 0.2148, 0.6412, 0.4792], ["C", "4e", 0.2504, 0.7192, 0.4574], ["C", "4e", 0.2596, 0.0463, 0.6669], ["C", "4e", 0.3989, 0.607, 0.6046], ["C", "4e", 0.4382, 0.0778, 0.7861], ["H", "4e", 0.0402, 0.0382, 0.1155], ["H", "4e", 0.0931, 0.6904, 0.8101], ["H", "4e", 0.3472, 0.1036, 0.3339], ["H", "4e", 0.4223, 0.7534, 0.5376], ["N", "4e", 0.1406, 0.2093, 0.2717]], "relaxed_in": "r²SCAN+rVV10", "starting_structure": "a measured one from the Crystallography Open Database"}, "ground_state": {"method": "r²SCAN+rVV10", "program": "dft", "energy_above_hull_meV_per_atom": 477, "band_gap_eV": 2.09, "magnetic_order": "none"}, "notes_on_the_results": {"notes": ["With 2% less and more volume (steps of 0.02 in ln V), and the shape and atoms relaxed, the pressure changes by +0.22 and −0.19 GPa, which is a bulk modulus of 10.3 GPa. Each 1% of volume changes a by 0.40%, b by 0.54% and c by 0.15%, and the angles too.", "The r²SCAN+rVV10 gap changes by −14 meV when squeezed and by +6 meV when stretched. Those make no single slope, as the bottom of the conduction bands moves to another k-point when squeezed. The squeezed side alone gives a dE/d ln V of 0.71 eV and the stretched side 0.29, and neither counts as a result.", "The least direct gap changes by −16 meV when squeezed and by +14 meV when stretched, so its dE/d ln V is 0.74 eV and its dE/dP is −71.9 meV per GPa.", "A slope of under 1 eV in the volume is within the method's error, so even its sign is unsure."]}, "run_times": {"this_property": ["r²SCAN+rVV10 relaxation in a fixed cell, 9 runs (56 atoms, 80 k-points): from 17 s (1 step) to 2.8 min (10 steps) on 16 vCPUs, summing to 14 min.", "r²SCAN+rVV10 single point with band energies, 3 runs (56 atoms, bands at 47 k-points): from 28 s (16 k-points) to 56 s (20 k-points) on 16 vCPUs (Intel Xeon), summing to 1.9 min.", "Together these used 4.2 vCPU-hours."]}}